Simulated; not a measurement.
{"formula": "Ba2MgPd3Sb4", "space_group": "P-4m2", "property": "band gap", "method": {"name": "HSE06, without phonons or spin–orbit coupling, but for the values that name the coupling", "program": "dft", "known_error": "In our tests HSE06 closed several narrow gaps, of up to 0.3 eV, and an optical one of 0.75 eV. A zero can also be false where the real crystal has a lower symmetry."}, "values": {"band_gap_eV": 0.0, "band_gap_with_spin_orbit_eV": 0.0}, "structure": {"cell": {"a": 4.721, "c": 11.235}, "sites": [["Ba", "2g", 0, 0.5, 0.2552], ["Mg", "1a", 0, 0, 0], ["Pd", "1b", 0.5, 0.5, 0], ["Pd", "2g", 0, 0.5, 0.6187], ["Sb", "1c", 0.5, 0.5, 0.5], ["Sb", "1d", 0, 0, 0.5], ["Sb", "2g", 0, 0.5, 0.8613]], "relaxed_in": "r²SCAN+rVV10", "starting_structure": "a calculated one from the Alexandria database"}, "ground_state": {"method": "r²SCAN+rVV10", "program": "dft", "energy_above_hull_meV_per_atom": 15, "band_gap_eV": 0.0, "band_gap_with_spin_orbit_eV": 0.0, "magnetic_order": "none"}, "notes_on_the_results": {"notes": ["When HSE06 is made self-consistent with spin–orbit coupling, there is still no gap."]}, "run_times": {"this_property": ["HSE06 single point with band energies (10 atoms, 64 k-points, bands at 4 k-points): 46 s on 16 vCPUs (AMD EPYC).", "r²SCAN+SOC single point with band energies (10 atoms, 100 k-points, with a search for the band edges over many further k-points): 38 s on 16 vCPUs (AMD EPYC).", "HSE06+SOC single point with band energies (10 atoms, 64 k-points, bands at 2 k-points): 3.3 min on 32 vCPUs (AMD EPYC).", "r²SCAN single point, 2 runs (10 atoms): 10 s (36 k-points) and 25 s (384 k-points) on 4 vCPUs (AMD EPYC).", "r²SCAN single point with band energies (10 atoms, 196 k-points, bands at 101 k-points): 17 s on 16 vCPUs (AMD EPYC).", "Together these used 2.2 vCPU-hours."]}}